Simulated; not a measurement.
{"formula": "La2Ag2Al", "space_group": "C2/m", "property": "magnetic moments under pressure", "method": {"name": "r²SCAN, from cells of slightly less and more volume with the shape and atoms relaxed, at 0 K", "program": "dft", "known_error": "In our tests of r²SCAN on three strongly magnetic metals, the net moment's fall with pressure was within 12% of the measured one in two of them, but three times too small in YFe₂, and in 29 crystals whose d ln m/d ln V was 1 or more, another meta-GGA found no magnetic order in half, and typically differed by a factor of two in the rest."}, "caution": "Some of these results are doubtful; see the notes after them.", "values": {"log_moment_slope_with_log_volume": null, "hydrostatic_bulk_modulus_GPa": 53.8}, "structure": {"cell": {"a": 11.242, "b": 4.62, "c": 11.384, "beta": 117.59}, "sites": [["La", "4i", 0.0156, 0, 0.3411], ["La", "4i", 0.1981, 0, 0.1122], ["Ag", "4i", 0.3523, 0, 0.4377], ["Ag", "4i", 0.4934, 0, 0.121], ["Al", "4i", 0.2731, 0, 0.6479]], "relaxed_in": "r²SCAN", "starting_structure": "a calculated one from the Alexandria database"}, "ground_state": {"method": "r²SCAN", "program": "dft", "energy_above_hull_meV_per_atom": 53, "magnetic_order": "ferromagnetic", "kind_of_order_is_decided_in_this_method": false}, "notes_on_the_results": {"notes": ["With 2% less and more volume (steps of 0.02 in ln V), and the shape and atoms relaxed, in the same magnetic order, the pressure changes by +1.12 and −1.03 GPa, which is a bulk modulus of 53.8 GPa. Each 1% of volume changes a by 0.30%, b by 0.26% and c by 0.42%, and the angles too.", "The integral of the spin density's size, which is 0.09 μB per atom, changes by −2.50% when squeezed and by +0.74% when stretched. Those make no single slope, as where the spin state changes. The squeezed side alone gives a d ln m/d ln V of 1.25 and the stretched side 0.37, and neither counts as a result.", "The remaining notes are on the crystal's structure and ground state.", "The magnetic order is undecided, since the lowest states are too close to rank with confidence. DFT often gives a metal weak moments that the real one lacks, so this one's may not be real."]}, "run_times": {"this_property": ["r²SCAN relaxation in a fixed cell, 7 runs (10 atoms, 450 k-points, spin-polarised): from 81 s to 5.2 min (both of those: 4 steps) on 16 vCPUs, summing to 20 min."]}}